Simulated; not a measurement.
{"formula": "Pr3RuI3", "space_group": "P2_1/m", "property": "plasma frequency and Fermi velocity", "method": {"name": "r²SCAN+rVV10", "program": "Our DFT code and BoltzTraP2 26.3.1", "known_error": "In our tests on 28 metals, its plasma frequencies missed the measured ones by 13% in the median and were mostly too high, most of all in the magnets Fe and FeSn, at 1.7 and 2.6 times the measured."}, "notes": ["BoltzTraP2 interpolated the bands from 326 irreducible k-points. The sums over the Fermi surface are at 300 K, without spin–orbit coupling. The plasma frequency is Drude's, unscreened. All electrons are taken to have one mean free path λ, which isn't calculated. Correlations that make electrons heavier are left out.", "The remaining notes are on the crystal's structure and ground state.", "Pr is calculated as trivalent, with its 4f electrons held in the core, so their moment and levels are left out. Its PAW file is pslibrary's, regenerated with an added f projector that was set by agreement with VASP.", "The ground state's values with spin–orbit coupling are our DFT code's without it, plus the changes that VASP finds in r²SCAN, since our DFT code can't add it with our PAW files that hold 4f electrons in the core."], "caution": "Some of these results are doubtful; see the notes after them.", "values": {"plasma_frequency_eV": 0.35, "rms_fermi_velocity_1e5_m_per_s": 1.47, "resistivity_times_mean_free_path_1e-16_ohm_m2": 663, "lowest_plasma_frequency_eV": 0.19, "highest_plasma_frequency_eV": 0.52, "resistivity_times_mean_free_path_along_best_axis_1e-16_ohm_m2": 322, "resistivity_times_mean_free_path_along_worst_axis_1e-16_ohm_m2": null}, "structure": {"cell": {"a": 9.205, "b": 4.301, "c": 12.471, "beta": 93.37}, "sites": [["Pr", "2e", 0.1011, 0.25, 0.3883], ["Pr", "2e", 0.1158, 0.25, 0.8336], ["Pr", "2e", 0.6904, 0.25, 0.3816], ["Ru", "2e", 0.1066, 0.25, 0.6195], ["I", "2e", 0.1412, 0.25, 0.1162], ["I", "2e", 0.6032, 0.25, 0.6375], ["I", "2e", 0.6268, 0.25, 0.1206]], "relaxed_in": "r²SCAN+rVV10", "starting_structure": "a calculated one from the Materials Project"}, "ground_state": {"method": "r²SCAN+rVV10", "program": "our DFT code", "energy_above_hull_meV_per_atom": 0, "magnetic_order_without_4f_moments": "none"}, "notes_on_the_results": {"notes": ["The plasma frequency is 0.52 eV along b, 0.23 at 2° from the normal to the ab plane and 0.19 at 2° from a, with a root mean square of 0.35. On their own k-mesh, these sums have 0.075 states per eV and atom at the Fermi level.", "The resistivity times λ is 322 × 10⁻¹⁶ Ω m² along b, 1200 at 8° from the normal to the ab plane and 1700 at 8° from a, with a harmonic mean of 663. A product of over 999 isn't given as a value, since it is only rough, and the k-mesh's noise can make it far too low.", "A plasma frequency under 0.2 eV may be mostly the k-mesh's noise.", "In this method it has few carriers, whose number rests on a slight overlap of the bands, so these figures are only rough.", "The remaining notes are on the crystal's structure and ground state.", "The ground state's bands, in r²SCAN+rVV10, touch or overlap only slightly, and that functional can close a real gap."]}, "run_times": {"this_property": ["Our DFT code, r²SCAN+rVV10 single point with band energies, 5 runs (14 atoms, 100 k-points): from 25 s (bands at 49 k-points) to 57 s (bands at 320 k-points) on 16 vCPUs (AMD EPYC), summing to 3.5 min.", "BoltzTraP2, band interpolation and Boltzmann transport, 3 runs (14 atoms, 5 bands): from 2 s (49 irreducible k-points) to 2 s (326 irreducible k-points) on 4 vCPUs (AMD EPYC), summing to 6 s.", "Together these used 56 vCPU-minutes."]}}